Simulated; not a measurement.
{"material": "amorphous Ti₀.₉Zr₀.₁O₂ on GaN", "family": "amorphous insulators on GaN and silicon carbide", "design": {"channel": "GaN", "host": "Ti", "guest": "Zr", "share": 0.1, "nitrogen": 0}, "what": "one periodic stack of amorphous Ti₀.₉Zr₀.₁O₂ and GaN(0001), with two interfaces", "formula": "Ga120Ti33Zr4H18N120O83", "method": "Quenched from the melt with the learned potential PET-MAD, and partly relaxed in r²SCAN with the channel's inner planes held. The barriers use this stack's line-up, HSE06 edges for the channel, and dielectric-dependent PBE0 edges for the vibrating glass. The channel is two mirrored halves, whose backs are capped with hydrogen and face each other across a gap.", "check_against_measurements": {"summary": "Barriers for holes were compared with 18 photoemission values from three groups, mostly of simple oxides on GaN. A change of insulator within one group's values was 0.63 eV off, against 1.03 eV for predicting no change, but among the metal oxides alone it was hardly better than predicting no change. Barriers for electrons failed the same check (1.6 eV off, no better than no change), and oxynitrides, the interface's own dipole and the other properties are unchecked.", "properties": {"barrier for holes": {"bar": "missed, with an error in a change of 0.63 eV, where 0.5 was allowed and predicting no change gives 1.03", "least_change_taken_as_resolved": "0.65 eV"}}, "failed": {"barrier for electrons": "an error in a change of 1.63 eV, against a bar of 0.50 and 1.60 for predicting no change"}}, "known_limit": "Against 12 measured cases on GaN and SiC, ten of this method's conduction edges were within about 0.8 eV, as often high as low. MgO's was about 3 eV too low, and that of an oxide of Al and Ti 1.5 eV too high. So a change in the barrier for electrons between insulators was no better than predicting none.", "caveats": ["By our own rule, a cell is partly crystallised if its cations' strongest Bragg peak is over half a perfect crystal's. Glassy ones have 0.15 to 0.4 of it, and some lie between.", "The hybrid's gaps of these glasses can miss those of real films by about 2 eV either way. Silica's is 9.9 eV against a measured 8.9 (Afanas'ev and Stesmans, 2000), and MgO's barriers on GaN are 2.3 eV for holes and 0.1 for electrons, against a measured 1.2 and 2.8 (Supardan and colleagues, 2019)."], "against_photoemission": "This very pair wasn't compared. In the check's TiO₂ on GaN, the insulator's conduction edge over the channel's valence edge is 0.53 eV above one group's measured value, and the barrier for holes is 0.34 eV above one group's measured value. This design may miss by another amount.", "quench_ps": 13.8, "partly_crystallised": false, "strongest_bragg_peak_of_the_cations": 0.267, "barriers_ev": {"electrons": 0.371, "holes": 1.31}, "r2scan_gap_at_one_k_point_ev": 2.228, "largest_force_left_ev_angstrom": 0.08, "structure_from_learned_potential": {"lattice_angstrom": [[9.567, 5.524, 0.0], [-9.567, 5.524, 0.0], [0.0, 0.0, 46.054]], "sites_fractional": [["Ga", 0.9996, 0.4987, 0.6113], ["Ga", 0.1699, 0.8368, 0.6103], ["Ga", 0.0029, 0.0001, 0.6071], ["Ga", 0.1704, 0.3342, 0.608], ["Ga", 0.3392, 0.6693, 0.6072], ["Ga", 0.3366, 0.1703, 0.6079], ["Ga", 0.5046, 0.5058, 0.6098], ["Ga", 0.6689, 0.8339, 0.6075], ["Ga", 0.502, 0.0032, 0.6087], ["Ga", 0.6659, 0.3343, 0.6106], ["Ga", 0.8408, 0.6727, 0.6114], ["Ga", 0.8332, 0.1666, 0.6079], ["N", 0.1673, 0.6673, 0.5971], ["N", 0.3344, 0.0008, 0.5949], ["N", 0.1685, 0.1661, 0.5943], ["N", 0.3373, 0.5009, 0.5944], ["N", 0.5056, 0.8401, 0.5941], ["N", 0.5024, 0.3378, 0.5952], ["N", 0.6735, 0.6691, 0.5953], ["N", 0.8365, 0.0019, 0.5943], ["N", 0.6688, 0.1711, 0.5952], ["N", 0.8343, 0.5021, 0.597], ["N", 0.0045, 0.8341, 0.5948], ["N", 0.0016, 0.3342, 0.5958], ["Ga", 0.1661, 0.6668, 0.5536], ["Ga", 0.3332, 0.9997, 0.5529], ["Ga", 0.167, 0.1663, 0.5523], ["Ga", 0.3343, 0.4997, 0.5526], ["Ga", 0.5012, 0.8348, 0.5523], ["Ga", 0.5007, 0.3343, 0.5531], ["Ga", 0.6679, 0.6665, 0.5531], ["Ga", 0.8337, 0.0002, 0.5523], ["Ga", 0.6668, 0.1675, 0.553], ["Ga", 0.8331, 0.5003, 0.554], ["Ga", 0.0004, 0.8327, 0.5528], ["Ga", 0.0003, 0.3339, 0.5531], ["N", 0.0, 0.5, 0.5389], ["N", 0.1667, 0.8333, 0.5389], ["N", 0.0, 0.0, 0.5389], ["N", 0.1667, 0.3333, 0.5389], ["N", 0.3333, 0.6667, 0.5389], ["N", 0.3333, 0.1667, 0.5389], ["N", 0.5, 0.5, 0.5389], ["N", 0.6667, 0.8333, 0.5389], ["N", 0.5, 0.0, 0.5389], ["N", 0.6667, 0.3333, 0.5389], ["N", 0.8333, 0.6667, 0.5389], ["N", 0.8333, 0.1667, 0.5389], ["Ga", 0.0, 0.5, 0.4964], ["Ga", 0.1667, 0.8333, 0.4964], ["Ga", 0.0, 0.0, 0.4964], ["Ga", 0.1667, 0.3333, 0.4964], ["Ga", 0.3333, 0.6667, 0.4964], ["Ga", 0.3333, 0.1667, 0.4964], ["Ga", 0.5, 0.5, 0.4964], ["Ga", 0.6667, 0.8333, 0.4964], ["Ga", 0.5, 0.0, 0.4964], ["Ga", 0.6667, 0.3333, 0.4964], ["Ga", 0.8333, 0.6667, 0.4964], ["Ga", 0.8333, 0.1667, 0.4964], ["N", 0.1667, 0.6667, 0.4825], ["N", 0.3333, 1.0, 0.4825], ["N", 0.1667, 0.1667, 0.4825], ["N", 0.3333, 0.5, 0.4825], ["N", 0.5, 0.8333, 0.4825], ["N", 0.5, 0.3333, 0.4825], ["N", 0.6667, 0.6667, 0.4825], ["N", 0.8333, 1.0, 0.4825], ["N", 0.6667, 0.1667, 0.4825], ["N", 0.8333, 0.5, 0.4825], ["N", 0.0, 0.8333, 0.4825], ["N", 1.0, 0.3333, 0.4825], ["Ga", 0.1667, 0.6667, 0.44], ["Ga", 0.3333, 1.0, 0.44], ["Ga", 0.1667, 0.1667, 0.44], ["Ga", 0.3333, 0.5, 0.44], ["Ga", 0.5, 0.8333, 0.44], ["Ga", 0.5, 0.3333, 0.44], ["Ga", 0.6667, 0.6667, 0.44], ["Ga", 0.8333, 1.0, 0.44], ["Ga", 0.6667, 0.1667, 0.44], ["Ga", 0.8333, 0.5, 0.44], ["Ga", 0.0, 0.8333, 0.44], ["Ga", 1.0, 0.3333, 0.44], ["N", 0.0, 0.5, 0.4261], ["N", 0.1667, 0.8333, 0.4261], ["N", 0.0, 0.0, 0.4261], ["N", 0.1667, 0.3333, 0.4261], ["N", 0.3333, 0.6667, 0.4261], ["N", 0.3333, 0.1667, 0.4261], ["N", 0.5, 0.5, 0.4261], ["N", 0.6667, 0.8333, 0.4261], ["N", 0.5, 0.0, 0.4261], ["N", 0.6667, 0.3333, 0.4261], ["N", 0.8333, 0.6667, 0.4261], ["N", 0.8333, 0.1667, 0.4261], ["Ga", 0.0, 0.5, 0.3837], ["Ga", 0.1667, 0.8333, 0.3837], ["Ga", 0.0, 0.0, 0.3837], ["Ga", 0.1667, 0.3333, 0.3837], ["Ga", 0.3333, 0.6667, 0.3837], ["Ga", 0.3333, 0.1667, 0.3837], ["Ga", 0.5, 0.5, 0.3837], ["Ga", 0.6667, 0.8333, 0.3837], ["Ga", 0.5, 0.0, 0.3837], ["Ga", 0.6667, 0.3333, 0.3837], ["Ga", 0.8333, 0.6667, 0.3837], ["Ga", 0.8333, 0.1667, 0.3837], ["N", 0.1667, 0.6667, 0.3698], ["N", 0.3333, 1.0, 0.3698], ["N", 0.1667, 0.1667, 0.3698], ["N", 0.3333, 0.5, 0.3698], ["N", 0.5, 0.8333, 0.3698], ["N", 0.5, 0.3333, 0.3698], ["N", 0.6667, 0.6667, 0.3698], ["N", 0.8333, 1.0, 0.3698], ["N", 0.6667, 0.1667, 0.3698], ["N", 0.8333, 0.5, 0.3698], ["N", 0.0, 0.8333, 0.3698], ["N", 1.0, 0.3333, 0.3698], ["H", 0.3333, 1.0, 0.3476], ["H", 0.1667, 0.1667, 0.3476], ["H", 0.3333, 0.5, 0.3476], ["H", 0.5, 0.8333, 0.3476], ["H", 0.6667, 0.6667, 0.3476], ["H", 0.6667, 0.1667, 0.3476], ["H", 0.8333, 0.5, 0.3476], ["H", 0.0, 0.8333, 0.3476], ["H", 1.0, 0.3333, 0.3476], ["Ga", 0.9997, 0.4954, 0.0004], ["Ga", 0.1663, 0.8288, 0.9999], ["Ga", 0.0013, 0.9943, 0.9986], ["Ga", 0.1707, 0.3333, 0.999], ["Ga", 0.334, 0.664, 0.0013], ["Ga", 0.3312, 0.1647, 0.997], ["Ga", 0.5014, 0.4996, 0.0017], ["Ga", 0.6682, 0.833, 0.0003], ["Ga", 0.5, 0.9989, 0.9996], ["Ga", 0.6654, 0.33, 0.0006], ["Ga", 0.8334, 0.6632, 0.0028], ["Ga", 0.8318, 0.1644, 0.9989], ["N", 0.1669, 0.6638, 0.0145], ["N", 0.331, 0.9984, 0.0126], ["N", 0.1647, 0.164, 0.0127], ["N", 0.3337, 0.4979, 0.0148], ["N", 0.5007, 0.8321, 0.0136], ["N", 0.4969, 0.3298, 0.0134], ["N", 0.6676, 0.6661, 0.0152], ["N", 0.8368, 0.9993, 0.0128], ["N", 0.6664, 0.1639, 0.015], ["N", 0.8339, 0.4963, 0.0143], ["N", 0.0016, 0.8306, 0.0146], ["N", 0.0018, 0.3296, 0.013], ["Ga", 0.1666, 0.6665, 0.0565], ["Ga", 0.3331, 0.0003, 0.0555], ["Ga", 0.1667, 0.1663, 0.0554], ["Ga", 0.333, 0.4996, 0.0567], ["Ga", 0.5003, 0.8337, 0.0561], ["Ga", 0.4991, 0.3322, 0.0559], ["Ga", 0.6665, 0.667, 0.057], ["Ga", 0.8346, 0.0006, 0.0556], ["Ga", 0.6669, 0.1662, 0.0564], ["Ga", 0.8333, 0.4989, 0.0566], ["Ga", 0.0009, 0.8339, 0.0566], ["Ga", 0.0004, 0.3323, 0.0557], ["N", 0.0, 0.5, 0.0703], ["N", 0.1667, 0.8333, 0.0703], ["N", 0.0, 0.0, 0.0703], ["N", 0.1667, 0.3333, 0.0703], ["N", 0.3333, 0.6667, 0.0703], ["N", 0.3333, 0.1667, 0.0703], ["N", 0.5, 0.5, 0.0703], ["N", 0.6667, 0.8333, 0.0703], ["N", 0.5, 0.0, 0.0703], ["N", 0.6667, 0.3333, 0.0703], ["N", 0.8333, 0.6667, 0.0703], ["N", 0.8333, 0.1667, 0.0703], ["Ga", 0.0, 0.5, 0.1128], ["Ga", 0.1667, 0.8333, 0.1128], ["Ga", 0.0, 0.0, 0.1128], ["Ga", 0.1667, 0.3333, 0.1128], ["Ga", 0.3333, 0.6667, 0.1128], ["Ga", 0.3333, 0.1667, 0.1128], ["Ga", 0.5, 0.5, 0.1128], ["Ga", 0.6667, 0.8333, 0.1128], ["Ga", 0.5, 0.0, 0.1128], ["Ga", 0.6667, 0.3333, 0.1128], ["Ga", 0.8333, 0.6667, 0.1128], ["Ga", 0.8333, 0.1667, 0.1128], ["N", 0.1667, 0.6667, 0.1267], ["N", 0.3333, 1.0, 0.1267], ["N", 0.1667, 0.1667, 0.1267], ["N", 0.3333, 0.5, 0.1267], ["N", 0.5, 0.8333, 0.1267], ["N", 0.5, 0.3333, 0.1267], ["N", 0.6667, 0.6667, 0.1267], ["N", 0.8333, 1.0, 0.1267], ["N", 0.6667, 0.1667, 0.1267], ["N", 0.8333, 0.5, 0.1267], ["N", 0.0, 0.8333, 0.1267], ["N", 1.0, 0.3333, 0.1267], ["Ga", 0.1667, 0.6667, 0.1692], ["Ga", 0.3333, 1.0, 0.1692], ["Ga", 0.1667, 0.1667, 0.1692], ["Ga", 0.3333, 0.5, 0.1692], ["Ga", 0.5, 0.8333, 0.1692], ["Ga", 0.5, 0.3333, 0.1692], ["Ga", 0.6667, 0.6667, 0.1692], ["Ga", 0.8333, 1.0, 0.1692], ["Ga", 0.6667, 0.1667, 0.1692], ["Ga", 0.8333, 0.5, 0.1692], ["Ga", 0.0, 0.8333, 0.1692], ["Ga", 1.0, 0.3333, 0.1692], ["N", 0.0, 0.5, 0.1831], ["N", 0.1667, 0.8333, 0.1831], ["N", 0.0, 0.0, 0.1831], ["N", 0.1667, 0.3333, 0.1831], ["N", 0.3333, 0.6667, 0.1831], ["N", 0.3333, 0.1667, 0.1831], ["N", 0.5, 0.5, 0.1831], ["N", 0.6667, 0.8333, 0.1831], ["N", 0.5, 0.0, 0.1831], ["N", 0.6667, 0.3333, 0.1831], ["N", 0.8333, 0.6667, 0.1831], ["N", 0.8333, 0.1667, 0.1831], ["Ga", 0.0, 0.5, 0.2256], ["Ga", 0.1667, 0.8333, 0.2256], ["Ga", 0.0, 0.0, 0.2256], ["Ga", 0.1667, 0.3333, 0.2256], ["Ga", 0.3333, 0.6667, 0.2256], ["Ga", 0.3333, 0.1667, 0.2256], ["Ga", 0.5, 0.5, 0.2256], ["Ga", 0.6667, 0.8333, 0.2256], ["Ga", 0.5, 0.0, 0.2256], ["Ga", 0.6667, 0.3333, 0.2256], ["Ga", 0.8333, 0.6667, 0.2256], ["Ga", 0.8333, 0.1667, 0.2256], ["N", 0.1667, 0.6667, 0.2395], ["N", 0.3333, 1.0, 0.2395], ["N", 0.1667, 0.1667, 0.2395], ["N", 0.3333, 0.5, 0.2395], ["N", 0.5, 0.8333, 0.2395], ["N", 0.5, 0.3333, 0.2395], ["N", 0.6667, 0.6667, 0.2395], ["N", 0.8333, 1.0, 0.2395], ["N", 0.6667, 0.1667, 0.2395], ["N", 0.8333, 0.5, 0.2395], ["N", 0.0, 0.8333, 0.2395], ["N", 1.0, 0.3333, 0.2395], ["H", 0.3333, 1.0, 0.2616], ["H", 0.1667, 0.1667, 0.2616], ["H", 0.3333, 0.5, 0.2616], ["H", 0.5, 0.8333, 0.2616], ["H", 0.6667, 0.6667, 0.2616], ["H", 0.6667, 0.1667, 0.2616], ["H", 0.8333, 0.5, 0.2616], ["H", 0.0, 0.8333, 0.2616], ["H", 1.0, 0.3333, 0.2616], ["O", 0.5119, 0.5364, 0.962], ["Ti", 0.7311, 0.2733, 0.8728], ["O", 0.5355, 0.9551, 0.7554], ["O", 0.3604, 0.7576, 0.6968], ["O", 0.5495, 0.5302, 0.6494], ["O", 0.6461, 0.191, 0.9047], ["O", 0.3437, 0.369, 0.911], ["O", 0.8405, 0.7765, 0.9157], ["O", 0.7142, 0.4518, 0.8059], ["O", 0.8175, 0.4647, 0.8748], ["O", 0.4701, 0.4096, 0.7578], ["O", 0.3827, 0.8188, 0.8688], ["Ti", 0.5008, 0.9412, 0.8417], ["Ti", 0.2838, 0.6302, 0.8739], ["O", 0.5081, 0.3413, 0.8602], ["O", 0.6008, 0.1508, 0.8427], ["O", 0.362, 0.54, 0.857], ["O", 0.806, 0.166, 0.9599], ["Ti", 0.8663, 0.6227, 0.7968], ["Ti", 0.8355, 0.9923, 0.6667], ["O", 0.4828, 0.0868, 0.6998], ["Ti", 0.936, 0.0245, 0.7273], ["O", 0.826, 0.7659, 0.8105], ["Ti", 0.9661, 0.922, 0.7853], ["O", 0.1401, 0.7877, 0.9596], ["O", 0.0203, 0.4997, 0.9603], ["Ti", 0.0761, 0.5299, 0.8102], ["Ti", 0.7162, 0.9479, 0.7688], ["Ti", 0.0111, 0.8498, 0.6744], ["O", 0.0153, 0.7926, 0.7741], ["Zr", 0.2071, 0.2879, 0.686], ["O", 0.6315, 0.255, 0.7524], ["Ti", 0.0635, 0.6932, 0.7456], ["O", 0.1051, 0.2046, 0.8533], ["O", 0.6556, 0.9586, 0.689], ["O", 0.0495, 0.5752, 0.714], ["O", 0.7593, 0.5748, 0.7565], ["O", 0.8297, 0.6719, 0.9625], ["O", 0.5088, 0.0163, 0.9603], ["Ti", 0.7803, 0.6754, 0.7222], ["O", 0.0136, 0.3424, 0.8119], ["O", 0.1791, 0.8715, 0.6511], ["O", 0.3173, 0.0506, 0.8447], ["O", 0.9704, 0.6138, 0.826], ["Ti", 0.5866, 0.4222, 0.6731], ["O", 0.2524, 0.6279, 0.7994], ["O", 0.349, 0.1743, 0.648], ["O", 0.6912, 0.8323, 0.6477], ["O", 0.3493, 0.5935, 0.7458], ["O", 0.4321, 0.3518, 0.6967], ["Ti", 0.2132, 0.1971, 0.929], ["Ti", 0.6441, 0.1078, 0.6759], ["O", 0.038, 0.1872, 0.9161], ["Ti", 0.2824, 0.2251, 0.7624], ["O", 0.9819, 0.9825, 0.6477], ["O", 0.992, 0.1314, 0.6938], ["Ti", 0.9807, 0.804, 0.9401], ["Ti", 0.356, 0.5119, 0.9397], ["O", 0.682, 0.8271, 0.9603], ["O", 0.8957, 0.9611, 0.8668], ["O", 0.3388, 0.0954, 0.7507], ["Zr", 0.5119, 0.7287, 0.6768], ["Ti", 0.49, 0.0859, 0.7405], ["O", 0.5333, 0.6293, 0.9128], ["Ti", 0.9873, 0.6229, 0.8714], ["O", 0.6643, 0.6639, 0.8599], ["Ti", 0.6825, 0.6956, 0.94], ["O", 0.4234, 0.8933, 0.8074], ["Ti", 0.4318, 0.5, 0.7279], ["Ti", 0.9539, 0.42, 0.6874], ["O", 0.6593, 0.3173, 0.9614], ["Ti", 0.2419, 0.6017, 0.7142], ["Ti", 0.6563, 0.1686, 0.9453], ["O", 0.7839, 0.265, 0.694], ["O", 0.3959, 0.6837, 0.644], ["O", 0.5969, 0.6556, 0.7145], ["O", 0.8548, 0.8712, 0.6966], ["O", 0.7352, 0.5327, 0.6975], ["O", 0.1797, 0.0641, 0.9007], ["O", 0.8127, 0.8578, 0.7531], ["O", 0.0531, 0.6678, 0.9096], ["O", 0.181, 0.0266, 0.6914], ["O", 0.3165, 0.6446, 0.961], ["Ti", 0.756, 0.8257, 0.8431], ["O", 0.0722, 0.0603, 0.7556], ["O", 0.1872, 0.3178, 0.6464], ["Zr", 0.4901, 0.4979, 0.8777], ["O", 0.2447, 0.7557, 0.7477], ["O", 0.6439, 0.3224, 0.6507], ["O", 0.0214, 0.7985, 0.8639], ["O", 0.861, 0.0313, 0.7975], ["O", 0.8196, 0.0797, 0.7409], ["O", 0.2073, 0.2729, 0.7936], ["Zr", 0.1256, 0.0001, 0.8597], ["Ti", 0.468, 0.2081, 0.8337], ["O", 0.018, 0.9602, 0.959], ["O", 0.1146, 0.5652, 0.8562], ["O", 0.1015, 0.3996, 0.6972], ["O", 0.2184, 0.3571, 0.9589], ["O", 0.9903, 0.5541, 0.7751], ["O", 0.3474, 0.5235, 0.6934], ["O", 0.4522, 0.2508, 0.7966], ["O", 0.4931, 0.0191, 0.6485], ["O", 0.5643, 0.7753, 0.7818], ["O", 0.9823, 0.4759, 0.6508], ["Ti", 0.3246, 0.0348, 0.6708], ["O", 0.2457, 0.5728, 0.9115], ["Ti", 0.6118, 0.3827, 0.773], ["Ti", 0.1504, 0.6371, 0.941], ["Ti", 0.0515, 0.1992, 0.8139], ["O", 0.3032, 0.166, 0.9576], ["O", 0.8004, 0.125, 0.6478], ["O", 0.6371, 0.8965, 0.8408], ["O", 0.2425, 0.3056, 0.7329], ["Ti", 0.9654, 0.1458, 0.8817], ["O", 0.0753, 0.0198, 0.8154], ["Ti", 0.3997, 0.7674, 0.7763], ["O", 0.9791, 0.7594, 0.7149], ["O", 0.8654, 0.2273, 0.871], ["O", 0.9001, 0.7119, 0.6504]]}, "structure_after_r2scan": {"lattice_angstrom": [[9.567, 5.524, 0.0], [-9.567, 5.524, 0.0], [0.0, 0.0, 46.054]], "sites_fractional": [["Ga", 0.9974, 0.4963, 0.6113], ["Ga", 0.1682, 0.8353, 0.6103], ["Ga", 0.0006, 0.9983, 0.6076], ["Ga", 0.1684, 0.3324, 0.6082], ["Ga", 0.3366, 0.6674, 0.6074], ["Ga", 0.3342, 0.1686, 0.6081], ["Ga", 0.503, 0.5045, 0.61], ["Ga", 0.6675, 0.832, 0.6075], ["Ga", 0.5, 0.0018, 0.6088], ["Ga", 0.6639, 0.3335, 0.6104], ["Ga", 0.8394, 0.6704, 0.6111], ["Ga", 0.831, 0.1644, 0.6085], ["N", 0.1652, 0.6657, 0.5971], ["N", 0.3328, 0.9998, 0.595], ["N", 0.1663, 0.164, 0.5945], ["N", 0.3356, 0.4992, 0.5947], ["N", 0.5036, 0.838, 0.5944], ["N", 0.5, 0.3365, 0.5954], ["N", 0.6718, 0.6668, 0.5954], ["N", 0.8346, 0.0002, 0.5945], ["N", 0.6671, 0.1696, 0.5954], ["N", 0.8331, 0.5005, 0.5968], ["N", 0.0031, 0.8332, 0.595], ["N", 0.9993, 0.332, 0.5959], ["Ga", 0.1658, 0.6665, 0.5537], ["Ga", 0.3329, 0.9997, 0.5529], ["Ga", 0.1667, 0.1662, 0.5525], ["Ga", 0.3342, 0.4996, 0.5527], ["Ga", 0.5009, 0.8347, 0.5524], ["Ga", 0.5003, 0.3343, 0.5531], ["Ga", 0.6677, 0.6662, 0.5531], ["Ga", 0.8336, 0.0002, 0.5524], ["Ga", 0.6666, 0.1674, 0.553], ["Ga", 0.8331, 0.5003, 0.5539], ["Ga", 0.0003, 0.8329, 0.5529], ["Ga", 0.9999, 0.3334, 0.5532], ["N", 0.0, 0.5, 0.5389], ["N", 0.1667, 0.8333, 0.5389], ["N", 0.0, 0.0, 0.5389], ["N", 0.1667, 0.3333, 0.5389], ["N", 0.3333, 0.6667, 0.5389], ["N", 0.3333, 0.1667, 0.5389], ["N", 0.5, 0.5, 0.5389], ["N", 0.6667, 0.8333, 0.5389], ["N", 0.5, 0.0, 0.5389], ["N", 0.6667, 0.3333, 0.5389], ["N", 0.8333, 0.6667, 0.5389], ["N", 0.8333, 0.1667, 0.5389], ["Ga", 0.0, 0.5, 0.4964], ["Ga", 0.1667, 0.8333, 0.4964], ["Ga", 0.0, 0.0, 0.4964], ["Ga", 0.1667, 0.3333, 0.4964], ["Ga", 0.3333, 0.6667, 0.4964], ["Ga", 0.3333, 0.1667, 0.4964], ["Ga", 0.5, 0.5, 0.4964], ["Ga", 0.6667, 0.8333, 0.4964], ["Ga", 0.5, 0.0, 0.4964], ["Ga", 0.6667, 0.3333, 0.4964], ["Ga", 0.8333, 0.6667, 0.4964], ["Ga", 0.8333, 0.1667, 0.4964], ["N", 0.1667, 0.6667, 0.4825], ["N", 0.3333, 1.0, 0.4825], ["N", 0.1667, 0.1667, 0.4825], ["N", 0.3333, 0.5, 0.4825], ["N", 0.5, 0.8333, 0.4825], ["N", 0.5, 0.3333, 0.4825], ["N", 0.6667, 0.6667, 0.4825], ["N", 0.8333, 1.0, 0.4825], ["N", 0.6667, 0.1667, 0.4825], ["N", 0.8333, 0.5, 0.4825], ["N", 0.0, 0.8333, 0.4825], ["N", 1.0, 0.3333, 0.4825], ["Ga", 0.1667, 0.6667, 0.44], ["Ga", 0.3333, 1.0, 0.44], ["Ga", 0.1667, 0.1667, 0.44], ["Ga", 0.3333, 0.5, 0.44], ["Ga", 0.5, 0.8333, 0.44], ["Ga", 0.5, 0.3333, 0.44], ["Ga", 0.6667, 0.6667, 0.44], ["Ga", 0.8333, 1.0, 0.44], ["Ga", 0.6667, 0.1667, 0.44], ["Ga", 0.8333, 0.5, 0.44], ["Ga", 0.0, 0.8333, 0.44], ["Ga", 1.0, 0.3333, 0.44], ["N", 0.0, 0.5, 0.4261], ["N", 0.1667, 0.8333, 0.4261], ["N", 0.0, 0.0, 0.4261], ["N", 0.1667, 0.3333, 0.4261], ["N", 0.3333, 0.6667, 0.4261], ["N", 0.3333, 0.1667, 0.4261], ["N", 0.5, 0.5, 0.4261], ["N", 0.6667, 0.8333, 0.4261], ["N", 0.5, 0.0, 0.4261], ["N", 0.6667, 0.3333, 0.4261], ["N", 0.8333, 0.6667, 0.4261], ["N", 0.8333, 0.1667, 0.4261], ["Ga", 0.0, 0.5, 0.3837], ["Ga", 0.1667, 0.8333, 0.3837], ["Ga", 0.0, 0.0, 0.3837], ["Ga", 0.1667, 0.3333, 0.3837], ["Ga", 0.3333, 0.6667, 0.3837], ["Ga", 0.3333, 0.1667, 0.3837], ["Ga", 0.5, 0.5, 0.3837], ["Ga", 0.6667, 0.8333, 0.3837], ["Ga", 0.5, 0.0, 0.3837], ["Ga", 0.6667, 0.3333, 0.3837], ["Ga", 0.8333, 0.6667, 0.3837], ["Ga", 0.8333, 0.1667, 0.3837], ["N", 0.1667, 0.6667, 0.3698], ["N", 0.3333, 1.0, 0.3698], ["N", 0.1667, 0.1667, 0.3698], ["N", 0.3333, 0.5, 0.3698], ["N", 0.5, 0.8333, 0.3698], ["N", 0.5, 0.3333, 0.3698], ["N", 0.6667, 0.6667, 0.3698], ["N", 0.8333, 1.0, 0.3698], ["N", 0.6667, 0.1667, 0.3698], ["N", 0.8333, 0.5, 0.3698], ["N", 0.0, 0.8333, 0.3698], ["N", 1.0, 0.3333, 0.3698], ["H", 0.3333, 1.0, 0.3476], ["H", 0.1667, 0.1667, 0.3476], ["H", 0.3333, 0.5, 0.3476], ["H", 0.5, 0.8333, 0.3476], ["H", 0.6667, 0.6667, 0.3476], ["H", 0.6667, 0.1667, 0.3476], ["H", 0.8333, 0.5, 0.3476], ["H", 0.0, 0.8333, 0.3476], ["H", 1.0, 0.3333, 0.3476], ["Ga", 0.9989, 0.4979, 0.9995], ["Ga", 0.1633, 0.8303, 0.9981], ["Ga", 0.0001, 0.9999, 0.0008], ["Ga", 0.1694, 0.3339, 0.9997], ["Ga", 0.3327, 0.665, 0.0009], ["Ga", 0.3309, 0.1654, 0.9983], ["Ga", 0.5006, 0.5015, 0.0024], ["Ga", 0.6663, 0.8339, 0.0005], ["Ga", 0.4983, 0.0, 0.0001], ["Ga", 0.6644, 0.3329, 0.001], ["Ga", 0.8332, 0.6671, 0.0012], ["Ga", 0.8301, 0.1663, 0.9988], ["N", 0.1655, 0.6666, 0.0136], ["N", 0.3285, 0.9976, 0.0127], ["N", 0.1659, 0.167, 0.0138], ["N", 0.332, 0.4994, 0.0149], ["N", 0.4989, 0.8327, 0.0136], ["N", 0.496, 0.3315, 0.0138], ["N", 0.6678, 0.6684, 0.0152], ["N", 0.8337, 0.0013, 0.0133], ["N", 0.6653, 0.1662, 0.0151], ["N", 0.8342, 0.5001, 0.0136], ["N", 0.0014, 0.8338, 0.014], ["N", 0.0008, 0.3321, 0.0127], ["Ga", 0.1664, 0.6671, 0.056], ["Ga", 0.3323, 0.9996, 0.0555], ["Ga", 0.167, 0.1671, 0.0561], ["Ga", 0.3327, 0.4997, 0.0568], ["Ga", 0.5, 0.8335, 0.0562], ["Ga", 0.499, 0.3324, 0.0563], ["Ga", 0.6671, 0.6673, 0.0569], ["Ga", 0.8335, 0.0007, 0.056], ["Ga", 0.6667, 0.1664, 0.0565], ["Ga", 0.8336, 0.4999, 0.0562], ["Ga", 0.0009, 0.8336, 0.0563], ["Ga", 0.0001, 0.3329, 0.0557], ["N", 0.0, 0.5, 0.0703], ["N", 0.1667, 0.8333, 0.0703], ["N", 0.0, 0.0, 0.0703], ["N", 0.1667, 0.3333, 0.0703], ["N", 0.3333, 0.6667, 0.0703], ["N", 0.3333, 0.1667, 0.0703], ["N", 0.5, 0.5, 0.0703], ["N", 0.6667, 0.8333, 0.0703], ["N", 0.5, 0.0, 0.0703], ["N", 0.6667, 0.3333, 0.0703], ["N", 0.8333, 0.6667, 0.0703], ["N", 0.8333, 0.1667, 0.0703], ["Ga", 0.0, 0.5, 0.1128], ["Ga", 0.1667, 0.8333, 0.1128], ["Ga", 0.0, 0.0, 0.1128], ["Ga", 0.1667, 0.3333, 0.1128], ["Ga", 0.3333, 0.6667, 0.1128], ["Ga", 0.3333, 0.1667, 0.1128], ["Ga", 0.5, 0.5, 0.1128], ["Ga", 0.6667, 0.8333, 0.1128], ["Ga", 0.5, 0.0, 0.1128], ["Ga", 0.6667, 0.3333, 0.1128], ["Ga", 0.8333, 0.6667, 0.1128], ["Ga", 0.8333, 0.1667, 0.1128], ["N", 0.1667, 0.6667, 0.1267], ["N", 0.3333, 1.0, 0.1267], ["N", 0.1667, 0.1667, 0.1267], ["N", 0.3333, 0.5, 0.1267], ["N", 0.5, 0.8333, 0.1267], ["N", 0.5, 0.3333, 0.1267], ["N", 0.6667, 0.6667, 0.1267], ["N", 0.8333, 1.0, 0.1267], ["N", 0.6667, 0.1667, 0.1267], ["N", 0.8333, 0.5, 0.1267], ["N", 0.0, 0.8333, 0.1267], ["N", 1.0, 0.3333, 0.1267], ["Ga", 0.1667, 0.6667, 0.1692], ["Ga", 0.3333, 1.0, 0.1692], ["Ga", 0.1667, 0.1667, 0.1692], ["Ga", 0.3333, 0.5, 0.1692], ["Ga", 0.5, 0.8333, 0.1692], ["Ga", 0.5, 0.3333, 0.1692], ["Ga", 0.6667, 0.6667, 0.1692], ["Ga", 0.8333, 1.0, 0.1692], ["Ga", 0.6667, 0.1667, 0.1692], ["Ga", 0.8333, 0.5, 0.1692], ["Ga", 0.0, 0.8333, 0.1692], ["Ga", 1.0, 0.3333, 0.1692], ["N", 0.0, 0.5, 0.1831], ["N", 0.1667, 0.8333, 0.1831], ["N", 0.0, 0.0, 0.1831], ["N", 0.1667, 0.3333, 0.1831], ["N", 0.3333, 0.6667, 0.1831], ["N", 0.3333, 0.1667, 0.1831], ["N", 0.5, 0.5, 0.1831], ["N", 0.6667, 0.8333, 0.1831], ["N", 0.5, 0.0, 0.1831], ["N", 0.6667, 0.3333, 0.1831], ["N", 0.8333, 0.6667, 0.1831], ["N", 0.8333, 0.1667, 0.1831], ["Ga", 0.0, 0.5, 0.2256], ["Ga", 0.1667, 0.8333, 0.2256], ["Ga", 0.0, 0.0, 0.2256], ["Ga", 0.1667, 0.3333, 0.2256], ["Ga", 0.3333, 0.6667, 0.2256], ["Ga", 0.3333, 0.1667, 0.2256], ["Ga", 0.5, 0.5, 0.2256], ["Ga", 0.6667, 0.8333, 0.2256], ["Ga", 0.5, 0.0, 0.2256], ["Ga", 0.6667, 0.3333, 0.2256], ["Ga", 0.8333, 0.6667, 0.2256], ["Ga", 0.8333, 0.1667, 0.2256], ["N", 0.1667, 0.6667, 0.2395], ["N", 0.3333, 1.0, 0.2395], ["N", 0.1667, 0.1667, 0.2395], ["N", 0.3333, 0.5, 0.2395], ["N", 0.5, 0.8333, 0.2395], ["N", 0.5, 0.3333, 0.2395], ["N", 0.6667, 0.6667, 0.2395], ["N", 0.8333, 1.0, 0.2395], ["N", 0.6667, 0.1667, 0.2395], ["N", 0.8333, 0.5, 0.2395], ["N", 0.0, 0.8333, 0.2395], ["N", 1.0, 0.3333, 0.2395], ["H", 0.3333, 1.0, 0.2616], ["H", 0.1667, 0.1667, 0.2616], ["H", 0.3333, 0.5, 0.2616], ["H", 0.5, 0.8333, 0.2616], ["H", 0.6667, 0.6667, 0.2616], ["H", 0.6667, 0.1667, 0.2616], ["H", 0.8333, 0.5, 0.2616], ["H", 0.0, 0.8333, 0.2616], ["H", 1.0, 0.3333, 0.2616], ["O", 0.5074, 0.5349, 0.963], ["Ti", 0.7016, 0.2649, 0.8733], ["O", 0.5263, 0.9466, 0.7568], ["O", 0.3607, 0.745, 0.6983], ["O", 0.538, 0.5291, 0.6505], ["O", 0.6291, 0.1893, 0.906], ["O", 0.3321, 0.3435, 0.9122], ["O", 0.8408, 0.8026, 0.9165], ["O", 0.7111, 0.435, 0.8058], ["O", 0.8147, 0.4579, 0.8765], ["O", 0.4529, 0.3901, 0.7593], ["O", 0.3759, 0.791, 0.8687], ["Ti", 0.4974, 0.9104, 0.842], ["Ti", 0.2697, 0.6018, 0.8738], ["O", 0.5276, 0.323, 0.8628], ["O", 0.5695, 0.1126, 0.8452], ["O", 0.3558, 0.5131, 0.8591], ["O", 0.8035, 0.1699, 0.9599], ["Ti", 0.8585, 0.6042, 0.7957], ["Ti", 0.827, 0.9839, 0.6671], ["O", 0.4735, 0.0755, 0.7003], ["Ti", 0.9261, 0.0104, 0.7274], ["O", 0.8105, 0.7429, 0.8104], ["Ti", 0.948, 0.9022, 0.786], ["O", 0.1334, 0.7956, 0.9569], ["O", 0.0189, 0.5081, 0.9592], ["Ti", 0.0684, 0.5109, 0.8096], ["Ti", 0.7035, 0.9345, 0.7686], ["Ti", 0.0023, 0.841, 0.6745], ["O", 0.0039, 0.7797, 0.774], ["Zr", 0.1992, 0.2744, 0.6857], ["O", 0.6199, 0.2423, 0.7525], ["Ti", 0.0564, 0.6827, 0.7453], ["O", 0.0835, 0.1916, 0.8537], ["O", 0.6482, 0.949, 0.6889], ["O", 0.0445, 0.5665, 0.7137], ["O", 0.7451, 0.5593, 0.7569], ["O", 0.834, 0.6909, 0.9616], ["O", 0.5048, 0.0175, 0.9609], ["Ti", 0.77, 0.664, 0.723], ["O", 0.9999, 0.3226, 0.8098], ["O", 0.1733, 0.8663, 0.6513], ["O", 0.2843, 0.0517, 0.8501], ["O", 0.9694, 0.6032, 0.8253], ["Ti", 0.5791, 0.4186, 0.6733], ["O", 0.244, 0.6051, 0.7986], ["O", 0.3397, 0.1695, 0.6484], ["O", 0.6839, 0.8242, 0.6475], ["O", 0.3335, 0.5744, 0.7459], ["O", 0.4251, 0.3397, 0.6972], ["Ti", 0.1972, 0.1865, 0.9331], ["Ti", 0.6358, 0.0974, 0.6764], ["O", 0.0299, 0.183, 0.9136], ["Ti", 0.2649, 0.2069, 0.7622], ["O", 0.9743, 0.9749, 0.648], ["O", 0.9837, 0.1194, 0.6943], ["Ti", 0.9991, 0.8569, 0.9374], ["Ti", 0.3538, 0.5043, 0.9401], ["O", 0.6705, 0.8263, 0.9604], ["O", 0.8777, 0.9522, 0.8682], ["O", 0.327, 0.0809, 0.7518], ["Zr", 0.5051, 0.7118, 0.676], ["Ti", 0.4788, 0.0733, 0.7409], ["O", 0.5295, 0.607, 0.9135], ["Ti", 0.982, 0.606, 0.8689], ["O", 0.6608, 0.6368, 0.8624], ["Ti", 0.6879, 0.7018, 0.9408], ["O", 0.4107, 0.8689, 0.8086], ["Ti", 0.4207, 0.4832, 0.7287], ["Ti", 0.9463, 0.4112, 0.6872], ["O", 0.6548, 0.3207, 0.9618], ["Ti", 0.2345, 0.587, 0.7137], ["Ti", 0.6512, 0.171, 0.9462], ["O", 0.7748, 0.2578, 0.6938], ["O", 0.3838, 0.6783, 0.6448], ["O", 0.5854, 0.6406, 0.7158], ["O", 0.8437, 0.8593, 0.6967], ["O", 0.7283, 0.5241, 0.6976], ["O", 0.1269, 0.004, 0.9091], ["O", 0.8021, 0.8426, 0.7534], ["O", 0.0815, 0.6551, 0.9036], ["O", 0.1732, 0.0196, 0.6917], ["O", 0.3131, 0.6392, 0.9607], ["Ti", 0.7517, 0.797, 0.845], ["O", 0.0586, 0.0465, 0.7569], ["O", 0.178, 0.3098, 0.6466], ["Zr", 0.4852, 0.4733, 0.88], ["O", 0.2378, 0.7487, 0.7485], ["O", 0.6368, 0.3239, 0.6502], ["O", 0.9888, 0.7764, 0.8643], ["O", 0.8464, 0.0186, 0.7965], ["O", 0.8073, 0.0637, 0.7402], ["O", 0.1989, 0.2508, 0.7952], ["Zr", 0.0894, 0.9781, 0.864], ["Ti", 0.4479, 0.1812, 0.8365], ["O", 0.0189, 0.9958, 0.9603], ["O", 0.1048, 0.5354, 0.8538], ["O", 0.0917, 0.3874, 0.6966], ["O", 0.209, 0.3438, 0.9593], ["O", 0.9815, 0.5416, 0.7745], ["O", 0.338, 0.5072, 0.6937], ["O", 0.448, 0.2327, 0.7993], ["O", 0.4881, 0.0175, 0.6485], ["O", 0.552, 0.7575, 0.7795], ["O", 0.9752, 0.4687, 0.6508], ["Ti", 0.3172, 0.0294, 0.6708], ["O", 0.2482, 0.5555, 0.9122], ["Ti", 0.5962, 0.3638, 0.7745], ["Ti", 0.1521, 0.6412, 0.9395], ["Ti", 0.0369, 0.1792, 0.8138], ["O", 0.3014, 0.1609, 0.9587], ["O", 0.7945, 0.1175, 0.6481], ["O", 0.6286, 0.8592, 0.8391], ["O", 0.2292, 0.2911, 0.7328], ["Ti", 0.9418, 0.1399, 0.881], ["O", 0.0454, 0.994, 0.8182], ["Ti", 0.3877, 0.7509, 0.7759], ["O", 0.9707, 0.7512, 0.7154], ["O", 0.8333, 0.213, 0.8702], ["O", 0.892, 0.7039, 0.6506]]}, "definitions": "The barrier for holes is the channel's valence edge less the insulator's, and that for electrons is the insulator's conduction edge less the channel's. By our own rule, the glass's valence edge passes over one filled level for every 20 anions, which in oxides usually puts it 0.2 to 0.7 eV under the highest, and with nitrogen can put it further. Its conduction edge passes over up to as many empty levels that are spread over fewer than ten atoms.", "run_times": ["r²SCAN and HSE06 on the channel's crystal (4 atoms): 11 s on 16 vCPUs (Intel Xeon).", "melt, quench and vibrations of the glass with PET-MAD, 6 runs (102 atoms): 1,871 to 3,181 s each on 4 vCPUs (AMD EPYC).", "r²SCAN relaxation of the glass in the DFT code, 6 runs (102 atoms): 281 to 571 s each on 16 vCPUs (AMD EPYC, Intel Xeon).", "levels of the glass in the DFT code, once with HSE06 and twice with dielectric-dependent PBE0, 6 runs (102 atoms): 290 to 470 s each on 16 vCPUs (AMD EPYC, Intel Xeon).", "melt and quench of the insulator on the channel with PET-MAD, 10 runs (288 atoms): 805 to 1,889 s each on 16 vCPUs (AMD EPYC, Intel Xeon).", "r²SCAN relaxation of the stack in the DFT code, 10 runs (378 atoms): 375 to 656 s each on 16 vCPUs (AMD EPYC, Intel Xeon)."]}